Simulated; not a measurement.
{"formula": "K3NbSe4", "space_group": "Pnma", "property": "point defect", "of": {"defect": "interstitial H"}, "method": {"name": "HSE06 supercell at one k-point, with the atoms held where r²SCAN+rVV10 left them after a search in PBEsol, and corrected for its size", "program": "VASP 6.6.1, with our DFT code for the band gap and the permittivities, and pydefect 0.10.1 for the correction", "known_error": "Hydrogen's levels were 0.09 eV from measured ones on average in eight semiconductors."}, "notes": ["Charges from +1 to −1 were calculated, in a supercell of 64 atoms whose images lie 13.6 Å apart. There, at one mean-value k-point, away from Γ, VASP relaxed eleven defect structures with PBEsol, and then, with r²SCAN+rVV10, the best at each charge that the defect held. A relaxation stops, often at its first step in the second functional, once it is predicted to gain under 4 meV more in the first or 8 meV in the second, and that gain is counted. One that runs out of steps may have up to 50 meV left. The size correction (after Kumagai and Oba) uses a static permittivity of 6.9 to 10.8 by axis.", "Only its likeliest places were calculated, so a lower one may have been missed. Only the nearest neighbours are listed, so longer bonds may be left out.", "The remaining notes are on the crystal's structure and ground state.", "The gap in r²SCAN+rVV10 is typically 20 to 30% too narrow, by our tests."], "caution": "Some of these results are doubtful; see the notes after them.", "structure": {"cell": {"a": 9.597, "b": 11.005, "c": 9.659}, "sites": [["K", "4c", 0.1298, 0.25, 0.0886], ["K", "8d", 0.0562, 0.5457, 0.2923], ["Nb", "4c", 0.2122, 0.25, 0.5156], ["Se", "4c", 0.19, 0.25, 0.7624], ["Se", "4c", 0.4824, 0.25, 0.0848], ["Se", "8d", 0.1657, 0.5698, 0.9479]], "relaxed_in": "r²SCAN+rVV10", "starting_structure": "a calculated one from the Materials Project"}, "values": {"host_band_gap_eV": 2.66, "stable_charges": [1, -1], "further_charges_may_be_stable": true, "transition_levels": [{"charges": "+1/-1", "above_valence_band_eV": 1.69, "below_conduction_band_eV": 0.96}]}, "ground_state": {"method": "r²SCAN+rVV10", "program": "our DFT code", "energy_above_hull_meV_per_atom": 0, "magnetic_order": "none"}, "notes_on_the_results": {"notes": ["VASP then ran HSE06 on three of the defect's structures and on the perfect cell, with the atoms held. Those are the states that were stable in r²SCAN or might become so, and the hybrid hasn't tested any other charge. The valence-band top is the perfect cell's highest level, moved by r²SCAN's step from its k-point to the true top, and the gap of 2.7 eV is HSE06's by our DFT code.", "As the Fermi level rises through the gap, the defect's charge goes from +1 to −1. (+1/−1) lies 1.69 eV above the valence-band top and 0.96 eV below the conduction-band bottom. It takes more than one electron at once, but there the charge 0 lies 0.07 eV higher, so near that a negative U isn't shown.", "Counting from the valence-band top, the study from r²SCAN+rVV10's energies, in the same gap, has (+1/−1) at 1.58 eV.", "At a charge of +1, it has 1 Se at 1.54 Å. At a charge of −1, it has 1 Nb at 1.83 Å.", "HSE06 often makes so wide a gap too narrow, by a few tenths of an eV or, in the widest, by over 2 eV, so levels may lie further from one edge or both than is given, and one just inside the true gap may be missed."]}, "run_times": {"this_property": ["Our DFT code, r²SCAN single point (32 atoms, 8 k-points): 24 s on 4 vCPUs (AMD EPYC).", "Our DFT code, r²SCAN single point (32 atoms, 36 k-points): 13 s on 16 vCPUs (AMD EPYC).", "Our DFT code, r²SCAN single point with band energies, 2 runs (32 atoms): 9 s (3×3×3 k-mesh, bands at 4 k-points) and 27 s (8 k-points, bands at 46 k-points) on 16 vCPUs (AMD EPYC).", "Our DFT code, r²SCAN single point with band energies (32 atoms, 8 k-points, bands at 4 k-points): 27 s on 4 vCPUs (AMD EPYC).", "Our DFT code, HSE06 single point (32 atoms, 4 k-points): 3.0 min on 32 vCPUs (Intel Xeon).", "Our DFT code, r²SCAN DFPT Γ-point phonons, permittivity and Born charges with their ground state (32 atoms, 3×3×3 k-mesh, further k-points of its own for the field's response): 7.2 min on 16 vCPUs (Intel Xeon).", "pydefect, finite-size charge corrections, 13 runs: 2 to 4 s each on 4 vCPUs (AMD EPYC), summing to 36 s.", "Its runs, timed or not, include those on the perfect crystal, and the semilocal search for the defect's structures."]}}